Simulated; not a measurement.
{"series": "the step the O vacancy + H₂ → 2 H on its cations, at the O vacancy of amorphous Al₂O₃ in a stack of amorphous Al₂O₃ on SnO(001), by its depth at interface 1, SnO(001) under amorphous Al₂O₃", "what_changes": "its depth, and with it the local bonds and strain, which differ from site to site", "about": "These values are gathered from the members' own records, and the series may have further members that aren't given here. A pair of members is compared in the methods that have both. The methods disagree on it if two put it in opposite orders, each by more than any stated margin, and it's otherwise too close to tell if one is within that margin. Signs are counted likewise. A percentage is null where the mean size is within the margin. Agreement between methods doesn't show that they're right.", "quantities": [{"quantity": "the barrier from the start, in eV", "methods_and_checks": ["Plane-wave PAW DFT, with waves that fade out about a cutoff of 510 eV and end at 561, the one k-point (¼, ¼, ¼) and 0.01 eV of Gaussian smearing. A learned potential proposed each route, and r²SCAN and HSE06 each relaxed its ends and its elastic band, unless a member's note says otherwise. The other hybrids are single points on HSE06's path, and the other functionals on r²SCAN's. Each member has its own lowest route, so the partner atoms can differ, as well as what the series changes. A route has a start and an end. Each is this route's own local minimum, with the reactants or the products side by side, and their lowest form can lie well under it. A site alone was relaxed once from the clean stack's structure, with no search for lower forms. In this stack r²SCAN has rVV10 and HSE06 has D3(BJ), and the others have no dispersion. Against 10 measured activation energies of H₂'s reaction with dangling bonds and of the H's loss, with zero-point terms, HSE06 was 0.35 eV off on average (16% of their size). That missed our marks, but beat predicting no change between like cases. The others' mean misses were: HISS 0.36 eV (17%), r²SCAN 0.39 eV (18%). At the Si and Ge of a channel, its barriers counted from H₂ in the gas were on average 0.33 eV too low (21%), and its energies to free an H atom 0.48 eV too high (18%). Some of the measured barriers count from H₂ dissolved in the oxide, which could move that first error by 0.1 eV (6%) either way. Those are all in Si, SiGe, SiC or SiO₂, and no other material's, passivant's or step's energy was checked."], "members": [{"member": "at a depth of 1.1 Å (O179, which was bonded to two Al)", "HSE06": 0.71, "HISS": 0.74, "RPBE": 0.75}, {"member": "at a depth of 1.7 Å (O174, which was bonded to two Al)", "HSE06": 0.89, "HISS": 0.98, "r²SCAN": 0.77, "RPBE": 0.74}, {"member": "at a depth of 2.7 Å (O216, which was bonded to three Al)", "note": "In r²SCAN another route's end, with the products placed otherwise, lies 0.17 eV under this one's, so the barrier from there is that much higher.", "HSE06": 0.48, "HISS": 0.5, "r²SCAN": 0.49, "RPBE": 0.56}, {"member": "at a depth of 6.0 Å (O198, which was bonded to three Al)", "HSE06": 0.48, "HISS": 0.47, "r²SCAN": 0.52, "RPBE": 0.55}]}, {"quantity": "the reverse barrier, in eV", "methods_and_checks": ["Plane-wave PAW DFT, with waves that fade out about a cutoff of 510 eV and end at 561, the one k-point (¼, ¼, ¼) and 0.01 eV of Gaussian smearing. A learned potential proposed each route, and r²SCAN and HSE06 each relaxed its ends and its elastic band, unless a member's note says otherwise. The other hybrids are single points on HSE06's path, and the other functionals on r²SCAN's. Each member has its own lowest route, so the partner atoms can differ, as well as what the series changes. A route has a start and an end. Each is this route's own local minimum, with the reactants or the products side by side, and their lowest form can lie well under it. A site alone was relaxed once from the clean stack's structure, with no search for lower forms. In this stack r²SCAN has rVV10 and HSE06 has D3(BJ), and the others have no dispersion. Against 10 measured activation energies of H₂'s reaction with dangling bonds and of the H's loss, with zero-point terms, HSE06 was 0.35 eV off on average (16% of their size). That missed our marks, but beat predicting no change between like cases. The others' mean misses were: HISS 0.36 eV (17%), r²SCAN 0.39 eV (18%). At the Si and Ge of a channel, its barriers counted from H₂ in the gas were on average 0.33 eV too low (21%), and its energies to free an H atom 0.48 eV too high (18%). Some of the measured barriers count from H₂ dissolved in the oxide, which could move that first error by 0.1 eV (6%) either way. Those are all in Si, SiGe, SiC or SiO₂, and no other material's, passivant's or step's energy was checked."], "members": [{"member": "at a depth of 1.1 Å (O179, which was bonded to two Al)", "HSE06": 1.73, "HISS": 1.93, "r²SCAN": 1.69, "RPBE": 1.56}, {"member": "at a depth of 1.7 Å (O174, which was bonded to two Al)", "HSE06": 1.64, "HISS": 1.88, "r²SCAN": 1.57, "RPBE": 1.36}, {"member": "at a depth of 2.7 Å (O216, which was bonded to three Al)", "note": "In r²SCAN another route's end, with the products placed otherwise, lies 0.17 eV under this one's, so the barrier from there is that much higher.", "HSE06": 1.55, "HISS": 1.75, "r²SCAN": 1.52, "RPBE": 1.31}, {"member": "at a depth of 6.0 Å (O198, which was bonded to three Al)", "HSE06": 2.01, "HISS": 2.19, "r²SCAN": 2.04, "RPBE": 1.82}], "agreement": {"margin": 0.05, "all methods": {"on_each_member's_sign": {"agree": 4, "disagree": 0}, "on_each_pair's_order": {"agree": 4, "disagree": 0, "too_close_to_tell": 2}}, "HISS against HSE06": {"on_each_member's_sign": {"agree": 4, "disagree": 0}, "on_each_pair's_order": {"agree": 5, "disagree": 0, "too_close_to_tell": 1}, "mean_difference": 0.205, "mean_absolute_difference_as_percent_of_the_mean_size": 11.8, "mean_absolute_difference_in_changes_between_members_as_percent_of_their_mean_size": 12.2}, "r²SCAN against HSE06": {"on_each_member's_sign": {"agree": 4, "disagree": 0}, "on_each_pair's_order": {"agree": 5, "disagree": 0, "too_close_to_tell": 1}, "mean_difference": -0.0275, "mean_absolute_difference_as_percent_of_the_mean_size": 2.5, "mean_absolute_difference_in_changes_between_members_as_percent_of_their_mean_size": 21.1}, "RPBE against HSE06": {"on_each_member's_sign": {"agree": 4, "disagree": 0}, "on_each_pair's_order": {"agree": 5, "disagree": 0, "too_close_to_tell": 1}, "mean_difference": -0.22, "mean_absolute_difference_as_percent_of_the_mean_size": 12.7, "mean_absolute_difference_in_changes_between_members_as_percent_of_their_mean_size": 25.9}}}, {"quantity": "the reaction energy, in eV", "methods_and_checks": ["Plane-wave PAW DFT, with waves that fade out about a cutoff of 510 eV and end at 561, the one k-point (¼, ¼, ¼) and 0.01 eV of Gaussian smearing. A learned potential proposed each route, and r²SCAN and HSE06 each relaxed its ends and its elastic band, unless a member's note says otherwise. The other hybrids are single points on HSE06's path, and the other functionals on r²SCAN's. Each member has its own lowest route, so the partner atoms can differ, as well as what the series changes. A route has a start and an end. Each is this route's own local minimum, with the reactants or the products side by side, and their lowest form can lie well under it. A site alone was relaxed once from the clean stack's structure, with no search for lower forms. In this stack r²SCAN has rVV10 and HSE06 has D3(BJ), and the others have no dispersion. Against 10 measured activation energies of H₂'s reaction with dangling bonds and of the H's loss, with zero-point terms, HSE06 was 0.35 eV off on average (16% of their size). That missed our marks, but beat predicting no change between like cases. The others' mean misses were: HISS 0.36 eV (17%), r²SCAN 0.39 eV (18%). At the Si and Ge of a channel, its barriers counted from H₂ in the gas were on average 0.33 eV too low (21%), and its energies to free an H atom 0.48 eV too high (18%). Some of the measured barriers count from H₂ dissolved in the oxide, which could move that first error by 0.1 eV (6%) either way. Those are all in Si, SiGe, SiC or SiO₂, and no other material's, passivant's or step's energy was checked."], "members": [{"member": "at a depth of 1.1 Å (O179, which was bonded to two Al)", "HSE06": -1.02, "HISS": -1.19, "r²SCAN": -1.04, "RPBE": -0.81}, {"member": "at a depth of 1.7 Å (O174, which was bonded to two Al)", "HSE06": -0.75, "HISS": -0.91, "r²SCAN": -0.8, "RPBE": -0.62}, {"member": "at a depth of 2.7 Å (O216, which was bonded to three Al)", "note": "In r²SCAN another route's end, with the products placed otherwise, lies 0.17 eV under this one's, so the barrier from there is that much higher.", "HSE06": -1.06, "HISS": -1.24, "r²SCAN": -1.03, "RPBE": -0.75}, {"member": "at a depth of 6.0 Å (O198, which was bonded to three Al)", "HSE06": -1.52, "HISS": -1.72, "r²SCAN": -1.52, "RPBE": -1.28}], "agreement": {"margin": 0.05, "all methods": {"on_each_member's_sign": {"agree": 4, "disagree": 0}, "on_each_pair's_order": {"agree": 5, "disagree": 0, "too_close_to_tell": 1}}, "HISS against HSE06": {"on_each_member's_sign": {"agree": 4, "disagree": 0}, "on_each_pair's_order": {"agree": 5, "disagree": 0, "too_close_to_tell": 1}, "mean_difference": -0.177, "mean_absolute_difference_as_percent_of_the_mean_size": 16.3, "mean_absolute_difference_in_changes_between_members_as_percent_of_their_mean_size": 5.5}, "r²SCAN against HSE06": {"on_each_member's_sign": {"agree": 4, "disagree": 0}, "on_each_pair's_order": {"agree": 5, "disagree": 0, "too_close_to_tell": 1}, "mean_difference": -0.01, "mean_absolute_difference_as_percent_of_the_mean_size": 2.3, "mean_absolute_difference_in_changes_between_members_as_percent_of_their_mean_size": 11.1}, "RPBE against HSE06": {"on_each_member's_sign": {"agree": 4, "disagree": 0}, "on_each_pair's_order": {"agree": 5, "disagree": 0, "too_close_to_tell": 1}, "mean_difference": 0.223, "mean_absolute_difference_as_percent_of_the_mean_size": 20.5, "mean_absolute_difference_in_changes_between_members_as_percent_of_their_mean_size": 24.3}}}, {"quantity": "the top's height over the separated reactants, with the site neutral, any molecule in the gas and any carrier at the band edge of SnO, in eV", "methods_and_checks": ["Plane-wave PAW DFT, with waves that fade out about a cutoff of 510 eV and end at 561, the one k-point (¼, ¼, ¼) and 0.01 eV of Gaussian smearing. A learned potential proposed each route, and r²SCAN and HSE06 each relaxed its ends and its elastic band, unless a member's note says otherwise. The other hybrids are single points on HSE06's path, and the other functionals on r²SCAN's. Each member has its own lowest route, so the partner atoms can differ, as well as what the series changes. A route has a start and an end. Each is this route's own local minimum, with the reactants or the products side by side, and their lowest form can lie well under it. A site alone was relaxed once from the clean stack's structure, with no search for lower forms. In this stack r²SCAN has rVV10 and HSE06 has D3(BJ), and the others have no dispersion. Against 10 measured activation energies of H₂'s reaction with dangling bonds and of the H's loss, with zero-point terms, HSE06 was 0.35 eV off on average (16% of their size). That missed our marks, but beat predicting no change between like cases. The others' mean misses were: HISS 0.36 eV (17%), r²SCAN 0.39 eV (18%). At the Si and Ge of a channel, its barriers counted from H₂ in the gas were on average 0.33 eV too low (21%), and its energies to free an H atom 0.48 eV too high (18%). Some of the measured barriers count from H₂ dissolved in the oxide, which could move that first error by 0.1 eV (6%) either way. Those are all in Si, SiGe, SiC or SiO₂, and no other material's, passivant's or step's energy was checked."], "members": [{"member": "at a depth of 1.7 Å (O174, which was bonded to two Al)"}, {"member": "at a depth of 2.7 Å (O216, which was bonded to three Al)", "note": "In r²SCAN another route's end, with the products placed otherwise, lies 0.17 eV under this one's, so the barrier from there is that much higher.", "RPBE": 0.8}, {"member": "at a depth of 6.0 Å (O198, which was bonded to three Al)"}]}]}